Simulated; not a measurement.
{"series": "dissociative adsorption, as the site's atoms change (reaction: SiH₂Cl₂(g) → SiHCl₂* + H*; crystal: Si; face: (001)-2×1; cover of the other sites: none; site: neighbouring atoms of two dimers in one row)", "what_changes": "the site's atoms", "about": "These values are gathered from the members' own records, and the series may have further members that aren't given here. A pair of members is compared in the methods that have both. The methods disagree on it if two put it in opposite orders, each by more than any stated margin, and it's otherwise too close to tell if one is within that margin. Signs are counted likewise. A percentage is null where the mean size is within the margin. Agreement between methods doesn't show that they're right.", "quantities": [{"quantity": "the barrier from the lowest earlier minimum on the surface to the saddle, in eV"}, {"quantity": "the largest rise on the whole way from the reactants to the products, any desorption included, in eV"}, {"quantity": "the saddle's energy from the gas, in eV"}, {"quantity": "the adsorption energy, in eV", "methods_and_checks": ["Plane-wave PAW DFT on slabs in the DFT code, with no zero-point terms. A learned potential proposed the structures, r²SCAN+rVV10 converged them, and any other method is a single point on those. This sort of step missed our check against measurements. Against 3 measured activation energies of hydrides' and HCl's sticking on Si(001) and Ge(001), with zero-point terms added and the lowest of our mechanisms for each, r²SCAN+rVV10 was off by 0.33 eV on average (98% of their mean size), and too low in each. On the same structures the error was 0.26 eV (77%) in HSE06-D3(BJ), 0.21 eV (62%) in rev-vdW-DF2, 0.19 eV (57%) in RPBE. An apparent activation energy of sticking is only a rough measure of the saddle's energy from the gas. RPBE has no dispersion term, so can put a state that dispersion binds, as it does a large adsorbed molecule, far too high. The methods' agreement is therefore also counted without it."], "members": [{"member": "at neighbouring atoms of two dimers in one row (bare Ge and bare Ge)", "note": "Its own record lists a doubt.", "r²SCAN+rVV10": -0.45, "HSE06-D3(BJ)": -0.6, "rev-vdW-DF2": -0.44, "RPBE": 0.19}, {"member": "at neighbouring atoms of two dimers in one row (bare Si and bare Ge)", "note": "Its own record lists a doubt.", "r²SCAN+rVV10": -0.45, "HSE06-D3(BJ)": -0.6, "rev-vdW-DF2": -0.44, "RPBE": 0.19}, {"member": "at neighbouring atoms of two dimers in one row (bare Si and bare Si)", "note": "Its own record lists a doubt.", "r²SCAN+rVV10": -0.49, "HSE06-D3(BJ)": -0.69, "rev-vdW-DF2": -0.49, "RPBE": 0.27}], "agreement": {"margin": 0.03, "all methods but RPBE": {"on_each_member's_sign": {"agree": 3, "disagree": 0}, "on_each_pair's_order": {"agree": 2, "disagree": 0, "too_close_to_tell": 1}}, "all methods": {"on_each_member's_sign": {"agree": 0, "disagree": 3}, "on_each_pair's_order": {"agree": 0, "disagree": 2, "too_close_to_tell": 1}}, "HSE06-D3(BJ) against r²SCAN+rVV10": {"on_each_member's_sign": {"agree": 3, "disagree": 0}, "on_each_pair's_order": {"agree": 2, "disagree": 0, "too_close_to_tell": 1}, "mean_difference": -0.167, "mean_absolute_difference_as_percent_of_the_mean_size": 36.0, "mean_absolute_difference_in_changes_between_members_as_percent_of_their_mean_size": null}, "rev-vdW-DF2 against r²SCAN+rVV10": {"on_each_member's_sign": {"agree": 3, "disagree": 0}, "on_each_pair's_order": {"agree": 2, "disagree": 0, "too_close_to_tell": 1}, "mean_difference": 0.00667, "mean_absolute_difference_as_percent_of_the_mean_size": 1.4, "mean_absolute_difference_in_changes_between_members_as_percent_of_their_mean_size": null}, "RPBE against r²SCAN+rVV10": {"on_each_member's_sign": {"agree": 0, "disagree": 3}, "on_each_pair's_order": {"agree": 0, "disagree": 2, "too_close_to_tell": 1}, "mean_difference": 0.68, "mean_absolute_difference_as_percent_of_the_mean_size": 146.8, "mean_absolute_difference_in_changes_between_members_as_percent_of_their_mean_size": null}}}, {"quantity": "the reaction energy, in eV", "methods_and_checks": ["Plane-wave PAW DFT on slabs in the DFT code, with no zero-point terms. A learned potential proposed the structures, r²SCAN+rVV10 converged them, and any other method is a single point on those. This sort of step missed our check against measurements. Against 3 measured activation energies of hydrides' and HCl's sticking on Si(001) and Ge(001), with zero-point terms added and the lowest of our mechanisms for each, r²SCAN+rVV10 was off by 0.33 eV on average (98% of their mean size), and too low in each. On the same structures the error was 0.26 eV (77%) in HSE06-D3(BJ), 0.21 eV (62%) in rev-vdW-DF2, 0.19 eV (57%) in RPBE. An apparent activation energy of sticking is only a rough measure of the saddle's energy from the gas. RPBE has no dispersion term, so can put a state that dispersion binds, as it does a large adsorbed molecule, far too high. The methods' agreement is therefore also counted without it."], "members": [{"member": "at neighbouring atoms of two dimers in one row (bare Ge and bare Ge)", "note": "Its own record lists a doubt.", "r²SCAN+rVV10": -1.68, "HSE06-D3(BJ)": -1.77, "rev-vdW-DF2": -1.2, "RPBE": -0.56}, {"member": "at neighbouring atoms of two dimers in one row (bare Si and bare Ge)", "note": "Its own record lists a doubt.", "r²SCAN+rVV10": -1.98, "HSE06-D3(BJ)": -2.05, "rev-vdW-DF2": -1.53, "RPBE": -0.89}, {"member": "at neighbouring atoms of two dimers in one row (bare Si and bare Si)", "note": "Its own record lists a doubt. In RPBE another of its products lies lower.", "r²SCAN+rVV10": -2.36, "HSE06-D3(BJ)": -2.45, "rev-vdW-DF2": -1.97, "RPBE": -1.3}], "agreement": {"margin": 0.03, "all methods but RPBE": {"on_each_member's_sign": {"agree": 3, "disagree": 0}, "on_each_pair's_order": {"agree": 3, "disagree": 0}}, "all methods": {"on_each_member's_sign": {"agree": 3, "disagree": 0}, "on_each_pair's_order": {"agree": 3, "disagree": 0}}, "HSE06-D3(BJ) against r²SCAN+rVV10": {"on_each_member's_sign": {"agree": 3, "disagree": 0}, "on_each_pair's_order": {"agree": 3, "disagree": 0}, "mean_difference": -0.0833, "mean_absolute_difference_as_percent_of_the_mean_size": 4.2, "mean_absolute_difference_in_changes_between_members_as_percent_of_their_mean_size": 2.9}, "rev-vdW-DF2 against r²SCAN+rVV10": {"on_each_member's_sign": {"agree": 3, "disagree": 0}, "on_each_pair's_order": {"agree": 3, "disagree": 0}, "mean_difference": 0.44, "mean_absolute_difference_as_percent_of_the_mean_size": 21.9, "mean_absolute_difference_in_changes_between_members_as_percent_of_their_mean_size": 13.2}, "RPBE against r²SCAN+rVV10": {"on_each_member's_sign": {"agree": 3, "disagree": 0}, "on_each_pair's_order": {"agree": 3, "disagree": 0}, "mean_difference": 1.09, "mean_absolute_difference_as_percent_of_the_mean_size": 54.3, "mean_absolute_difference_in_changes_between_members_as_percent_of_their_mean_size": 8.8}}}]}